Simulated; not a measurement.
{"formula": "Sr2NpTiO6", "space_group": "C2/m", "property": "refractive index and optical absorption", "method": {"name": "r²SCAN by independent particles, moved to HSE06's gap, without excitons, local fields, phonons or spin–orbit coupling", "program": "dft", "known_error": "We have no test on magnets, and in our tests on 54 other crystals with direct gaps over 1.2 eV, it missed the refractive index measured below the gap by 3% on average."}, "notes": ["Spin–orbit coupling, which is left out, splits a partly filled f shell, and may change the gap and this spectrum markedly.", "The onsets share the error of HSE06's gap. We have no test on such magnets, and in our tests on four magnetic dioxides of actinides HSE06 missed the measured gap by 0.3 eV on average.", "The remaining notes are on the crystal's structure and ground state.", "A partly filled 5f shell has several states in r²SCAN, and a calculation can end in one that is up to 0.1 eV per atom above the lowest, with another gap and another ranking of the magnetic orders. An order of the 5f electrons can distort a crystal far more here than it really does: in our tests it strained a cubic one by 3.5%.", "The ground state's moments on neptunium are the spins alone, without the orbital moments that spin–orbit coupling brings. The real moments on neptunium, and their order, may be quite different, or they may vanish.", "r²SCAN puts the filled 5f levels of neptunium too high and the empty ones too low, so the real gap may be much wider than r²SCAN's, as it was by 1.5 to 2 eV in our tests of three dioxides.", "With spin–orbit coupling a gap in r²SCAN is usually too narrow, so it needn't be nearer the real one than the gap without.", "r²SCAN can choose the wrong magnetic order, or give one to a crystal that really has none."], "caution": "Some of these results are doubtful; see the notes after them.", "values": {"refractive_index_at_long_wavelengths": 2.15, "electronic_permittivity": 4.61, "refractive_index_at_589_nm": 2.26, "refractive_index_at_589_nm_by_polarisation": {"at 7° from a": 2.24, "along b": 2.27, "nearly perpendicular to the ab plane": 2.28}, "birefringence_at_long_wavelengths": 0.027, "birefringence_at_589_nm": 0.039, "abbe_number": 9.6, "onset_of_direct_absorption_at_1_per_μm_eV": 2.98, "onset_above_band_gap_eV": 0.06, "onset_of_direct_absorption_at_10_per_μm_eV": 3.06, "direct_absorption_at_589_nm_per_μm": 0, "efficiency_of_an_ideal_solar_cell_0.5_μm_thick_by_direct_absorption_percent": 5.0}, "structure": {"cell": {"a": 9.98, "b": 5.8, "c": 5.855, "beta": 125.01}, "sites": [["Sr", "4i", 0.2472, 0, 0.7357], ["Np", "2a", 0, 0, 0], ["Ti", "2d", 0, 0.5, 0.5], ["O", "4i", 0.2654, 0, 0.1825], ["O", "8j", 0.0462, 0.2619, 0.3126]], "relaxed_in": "r²SCAN", "starting_structure": "a calculated one from the Open Quantum Materials Database"}, "ground_state": {"method": "r²SCAN", "program": "dft", "energy_above_hull_meV_per_atom": 53, "magnetic_order": "antiferromagnetic"}, "notes_on_the_results": {"notes": ["Every transition is moved up by 1.55 eV, which makes the least direct gap 2.92 eV, as in HSE06. That is also its band gap.", "The transition across r²SCAN's least direct gap is weak: its Kane energy 2|p|²/m is 0.05 eV, as a mean over polarisations. The first transition at that point whose mean Kane energy is 1 eV or more lies 2.99 eV higher.", "Some polarisation reaches 1 per μm at 2.94 eV, and at 3.08 eV all of them do, a spread of 0.15 eV. The first polarisation lies along b and the last at 21° from a, 90° apart.", "Up to 10 eV, the mean ε₂, smoothed by 0.1 eV, has peaks of 4.4 at 3.2 eV, 0.19 at 4.7 eV, 6.8 at 6.4 eV and 6.3 at 9.5 eV.", "Sunlight (AM1.5G) offers 2.3 mA/cm² above the band gap of 2.92 eV, of which a film 500 nm thick on a mirror, with no reflection at its front, absorbs 2.1. With only the radiative loss of a perfect absorber with that gap, a film's efficiency would be 5.0%. That is as uncertain as the absorption near the edge.", "The shift exceeds the gap that it corrects, so the strength of the absorption near the edge is uncertain. Where that absorption is strong, the index is uncertain too, even at long wavelengths. In a magnet one shift for all transitions is crude, and those within an ion's own shell, which colour many such crystals, are missing. With Np, spin–orbit coupling could lower the edge by anything from almost nothing to about 1.2 eV, and no value from this spectrum is corrected for that. If p, d or f levels of Np form a band edge, spin–orbit coupling mixes them, which can brighten a weak or forbidden transition, though not one that parity forbids, and can shrink the spread between polarisations. r²SCAN misplaces the f levels of Np, so the transitions from or to them are unreliable.", "The remaining notes are on the crystal's structure and ground state.", "The crystal's relaxation began in space group P-1 with 10 atoms in the primitive cell, and ended within 0.03 Å of the higher symmetry of space group C2/m."]}, "run_times": {"this_property": ["HSE06 single point with band energies, 2 runs (20 atoms, 24 k-points, bands at 7 k-points, spin-polarised): 12 min each on 16 vCPUs (Intel Xeon).", "PBEsol+U single point, 2 runs (20 atoms, 12 k-points, spin-polarised): 26 to 89 s each on 4 vCPUs (Intel Xeon).", "PBEsol+U single point (20 atoms, 12 k-points, spin-polarised): 16 s on 16 vCPUs (AMD EPYC).", "PBEsol+U search for the lowest filling of the orbitals (20 atoms, 12 k-points, spin-polarised, light settings): 3.5 min on 4 vCPUs (Intel Xeon).", "r²SCAN single point with independent-particle optics, 2 runs (20 atoms, 192 k-points, spin-polarised): 3.7 min (1 k-point for the optics, 80 empty bands) and 14 min (114 empty bands, k·p interpolation between the k-points) on 16 vCPUs.", "Together these used 12 vCPU-hours."]}}